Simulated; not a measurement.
{"formula": "Al2SbAs", "space_group": "P-4m2", "property": "point defect", "of": {"defect": "interstitial As"}, "method": {"name": "r²SCAN+rVV10 supercell at one k-point, searched from several starting structures in PBEsol, corrected for its size, and set against HSE06's band edges, with the energies of the states that are stable or nearly so from a larger supercell of 96 atoms", "program": "VASP 6.6.1, with our DFT code for the band edges and the permittivity, and pydefect 0.10.1 for the correction", "known_error": "This sort of defect wasn't checked systematically, but donors' levels deeper than 0.1 eV were 0.4 eV from measured ones on average, and anion vacancies' 0.6 eV, and localised holes were up to 0.8 eV too deep; formation energies were 0.5 eV off for Schottky and Frenkel pairs, nearly all in halides, and a like calculation of neutral oxygen vacancies was 0.8 eV off; those tests had no larger supercell."}, "notes": ["Charges from +3 to −3 were calculated, in a supercell of 48 atoms whose images lie 11.1 Å apart. There, at one mean-value k-point, away from Γ, VASP relaxed 38 defect structures with PBEsol, and then, with r²SCAN+rVV10, the best at each charge that the defect held. A relaxation stops, often at its first step in the second functional, once it is predicted to gain under 4 meV more in the first or 8 meV in the second, and that gain is counted. One that runs out of steps may have up to 50 meV left. The size correction (after Kumagai and Oba) uses a static permittivity of 11.0 to 11.2 by axis.", "The remaining notes are on the crystal's structure and ground state.", "Without spin–orbit coupling, a narrow gap in r²SCAN+rVV10 of a compound of Sb, Te, Hg or Tl can be too wide as well as too narrow.", "With spin–orbit coupling a gap in r²SCAN+rVV10 is usually too narrow, so it needn't be nearer the real one than the gap without."], "caution": "Some of these results are doubtful; see the notes after them.", "structure": {"cell": {"a": 4.177, "c": 5.92}, "sites": [["Al", "2g", 0, 0.5, 0.2692], ["Sb", "1a", 0, 0, 0], ["As", "1c", 0.5, 0.5, 0.5]], "relaxed_in": "r²SCAN+rVV10", "starting_structure": "an ordered model of a disordered alloy, made by putting other elements into a structure from the Materials Project or the Crystallography Open Database and relaxing it with the learned potential PET-OMat"}, "values": {"host_band_gap_eV": 1.33, "stable_charges": [2, 1, 0, -1], "transition_levels": [{"charges": "+2/+1", "above_valence_band_eV": 0.2, "below_conduction_band_eV": 1.13}, {"charges": "+1/0", "above_valence_band_eV": null, "below_conduction_band_eV": null}, {"charges": "0/-1", "above_valence_band_eV": 0.74, "below_conduction_band_eV": 0.59, "kind": "hole localised at the defect"}], "formation_energy_with_fermi_level_at_valence_band_top_eV": {"+3": 2.74, "+2": 2.71, "+1": 2.91, "0": 3.18, "-1": 3.92}, "formation_energy_with_fermi_level_in_mid_gap_eV": 3.18, "growth_for_these_energies": {"favours_the_defect": "most", "chemical_potentials_from_elements_at_0_K_eV": {"As": -0.74}, "in_equilibrium_with": ["the phases into which the crystal would decompose, in its place", "elemental Sb", "solid AlAs from the Materials Project"]}, "opposite_growth": {"chemical_potentials_from_elements_at_0_K_eV": {"As": -1.22}, "in_equilibrium_with": ["the phases into which the crystal would decompose, in its place", "elemental Al", "solid AlSb from the Materials Project"], "adds_to_formation_energy_eV": 0.47}, "unpaired_electrons": {"+2": 1, "+1": 0, "0": 1, "-1": 0}}, "ground_state": {"method": "r²SCAN+rVV10", "program": "our DFT code", "energy_above_hull_meV_per_atom": 37, "magnetic_order": "none"}, "repeats": [{"of": "the study of a defect", "report": ["Where the record gives no value, any figure that this repeat has for it isn't a value either.", "With r²SCAN+rVV10, our DFT code recomputed the charge states that are stable or nearly so, on VASP's structures, with its own PAW files and elemental energies. The conditions of growth, the permittivity and HSE06's shift of the band edges weren't recomputed. Our DFT code's orbitals weren't examined, so VASP's runs decide which states count, and which of them move with a band edge. The larger supercell wasn't repeated, so our DFT code's energies are the first one's, with the changes that VASP found in the larger. VASP's values are in brackets. Counting from the valence-band top, it has (+2/+1) at 0.20 eV (0.20 eV); (+1/0) unsettled at 0.25 eV (unsettled at 0.27 eV); (0/−1) at 0.76 eV (0.74 eV). The defect's formation energy in mid-gap is 3.23 eV (3.18 eV), and its cost there from its element is 2.49 eV (2.44 eV), and its emission peaks at 0.28 eV (0.29 eV). The band is 0.29 eV wide (0.30 eV) at 300 K, but that keeps the phonons' energy from VASP's forces. The light is that of the transition that was picked from VASP's levels, and its relaxation is 0.29 eV (0.29 eV).", "The light's figures are only for information in both codes.", "The repeat doesn't remove any doubt that the notes give."], "run_times": {"this_calculation": ["Our DFT code, r²SCAN+rVV10 single point, 7 runs (1 k-point): from 13 s (49 atoms, charged cell) to 38 s (49 atoms, spin-polarised) on 4 vCPUs (AMD EPYC), summing to 2.5 min.", "pydefect, finite-size charge corrections, 5 runs: 2 s each on 4 vCPUs (AMD EPYC), summing to 10 s.", "Our DFT code, r²SCAN+rVV10 single point with band energies, 3 runs (4 atoms, 245 k-points): from 6 s (bands at 4 k-points) to 8 s (bands at 26 k-points) on 4 vCPUs (AMD EPYC), summing to 21 s.", "Together these used 12 vCPU-minutes."]}}], "notes_on_the_results": {"notes": ["Aligned by the mean electrostatic potential, HSE06's valence-band top lies 0.22 eV below r²SCAN+rVV10's, and its conduction-band bottom 0.09 eV above r²SCAN+rVV10's, whose gap is 1.02 eV with the supercell's settings. These values leave out spin–orbit coupling, which narrows the ground state's gap by 0.17 eV. Unless it is said below, a deep level stays put while those edges move, so its depth changes by that edge's shift.", "With r²SCAN+rVV10, VASP also relaxed the states that are stable or nearly so in a larger supercell, of 96 atoms whose images lie 14.5 Å apart, and corrected them likewise. That changed their energies by +0.02 eV at +3, +0.16 eV at +2, +0.27 eV at +1, +0.02 eV at 0, +0.01 eV at 0 with the hole trapped and +0.07 eV at −1. The results include those changes, while the structures, the relaxation that follows a capture and any other state's energy are the first cell's. Counting from the valence-band top, the first cell alone gave (+2/+1) at 0.09 eV; (+1/0) unsettled at 0.52 eV; (0/−1) at 0.68 eV. A still larger cell might move (+2/+1) by up to as much again, either way.", "The level (+1/0) isn't settled, since if the localised hole comes out too deep, it comes out too near the valence band. The crossing (+1/−1) doesn't depend on that, and lies 0.50 eV above the valence-band top. At the level (0/−1) the hole is localised on and around one As (one with 3 Al neighbours). Its energy is taken from the orbital that it empties, in the distorted cell with that orbital filled, since r²SCAN would spread it out, and moves with the valence-band top from r²SCAN to HSE06.", "At a charge of −1, it has 3 Al at 2.37 to 2.71 Å and 1 As at 2.46 Å, and one As atom has moved 1.3 Å away from it. At a charge of +1, it has 4 Al at 2.66 to 2.72 Å and 4 Sb at 2.89 to 2.93 Å. At a charge of +2, with one unpaired electron and 49% of the atoms' spin on one As, it has 4 Al at 2.75 to 2.79 Å, 4 Sb at 2.91 to 2.94 Å and 2 As at 3.11 Å. At a charge of 0 the defect has the localised hole. 31% of its orbital is on one As, with 26% on another As nearby. The first As's 3 bonds to Al, of 2.36 to 2.69 Å, change by between −0.03 and +0.39 Å. The As moves 0.38 Å relative to those neighbours.", "These energies put the crystal 37 meV per atom above its competing phases of other formulas, so it is taken as level with them, which narrows the chemical potentials' range or fixes them. From its element at 0 K, whatever else that would form, it costs 0.74 eV less.", "The following capture's numbers are only for information, and aren't settled, since the carrier is loosely trapped, and in GaN such a one's emission came out 0.8 eV too low. At a charge of 0 the defect can capture an electron from the conduction-band bottom, which frees 0.59 eV. The atoms then move, by 5.3 amu^½ Å in mass-weighted distance, and give 0.29 eV to phonons, so the emission peaks at 0.29 eV. Of that relaxation, 0.03 eV is the correction for the cell's size, mostly for the ions' polarisation beyond it. The motion and its forces are only those within the cell. By the forces that set off that motion, the phonons' mean energy is 19 meV, and so the Huang–Rhys factor is 16. That makes the band 0.18 eV wide at half its height in the cold, and 0.30 eV at 300 K. The two states' parabolas cross 0.07 eV up, which is the classical barrier to capture without light. Any error in HSE06's gap passes into these energies.", "That near the valence-band top, and at so high a charge, (+2/+1) may not lie in the gap at all, given the error of the correction for the cell's size.", "These numbers aren't settled, and are only for information. Counted from the valence-band top, the runs put the level (+1/0) at 0.27 eV.", "With the Fermi level at the valence-band top, the formation energy is 6.60 eV at a charge of −2 and 8.63 eV at −3. By these runs those charges are never stable, and in a larger cell the defect may not keep them.", "At a charge of +3, where it isn't stable, the last carriers may be the band's own, which only so small a cell holds near the defect. The size correction reaches 1.8 eV in the first supercell, so the energy at a charge of +3 is less sure. The level (+2/+1) lies inside r²SCAN's own valence band, and would leave the gap if it moved with that edge to HSE06's. In GaN, two holes that spread as far over their neighbours as this one still came out about 0.2 eV too deep in the larger supercell. The charges +1 and 0 are stable by 0.24 eV at most, which is within this method's error, so they may not all be stable. Each charge's spin was chosen in PBEsol, at a k-point that splits degenerate levels, so a higher one may be the true one. Only its likeliest places were calculated, so a lower one may have been missed. Only the nearest neighbours are listed, so longer bonds may be left out."]}, "run_times": {"this_property": ["Our DFT code, r²SCAN single point, 2 runs (4 atoms): 5 s (96 k-points) and 9 s (392 k-points) on 4 vCPUs (AMD EPYC).", "Our DFT code, r²SCAN single point with band energies, 3 runs (4 atoms): from 5 s (96 k-points, bands at 78 k-points) to 5 s (245 k-points, bands at 4 k-points) on 4 vCPUs (AMD EPYC), summing to 15 s.", "Our DFT code, HSE06 single point with band energies (4 atoms, 245 k-points, bands at 4 k-points): 29 s on 16 vCPUs (AMD EPYC).", "Our DFT code, r²SCAN DFPT Γ-point phonons, permittivity and Born charges with their ground state (4 atoms, 216 k-points, 1,000-point k-mesh for the density and further k-points of its own for the field's response): 54 s on 4 vCPUs (AMD EPYC).", "pydefect, finite-size charge corrections, 50 runs: 2 to 3 s each on 4 vCPUs, summing to 1.7 min.", "Its runs, timed or not, include those on the perfect crystal, and any on an element, but not those behind its hull of competing phases."]}}